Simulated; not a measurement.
{"formula": "Cs2Pt3S4", "space_group": "Fmmm", "property": "spin–orbit splittings at the band edges", "method": {"name": "r²SCAN with spin–orbit coupling", "program": "dft", "known_error": "In our tests on 11 semiconductors with no atom heavier than tellurium, r²SCAN's split-off energies were typically 5% under the measured ones (in Carrier and Wei, arXiv:cond-mat/0403409), while its gaps are usually too narrow, and its spin splittings have had only one test against measurement (Sakano et al., arXiv:1205.3005)."}, "notes": ["The bands, and so the gap, were made self-consistent with spin–orbit coupling, with no atom moved.", "The crystal has an inversion, which with time reversal keeps every level twofold, so no band's spins are split.", "Coordinates of k are in the reciprocal axes of the conventional cell.", "The remaining notes are on the crystal's structure and ground state.", "The gap in r²SCAN+rVV10 is typically 20 to 30% too narrow, by our tests."], "caution": "The crystal's structure or ground state is in some doubt; see the notes after the results.", "values": {"r²SCAN_gap_without_the_coupling_eV": 1.81, "r²SCAN_gap_with_the_coupling_eV": 1.78, "valence_top_at": "zone-boundary point k = (0, 1, 1)", "conduction_bottom_at": "near k = (0.39, 0, 1)", "valence_spin_splitting_meV": 0, "valence_spin_splitting_coefficient_α_eV_Å": 0, "conduction_spin_splitting_meV": 0, "conduction_spin_splitting_coefficient_α_eV_Å": 0}, "structure": {"cell": {"a": 6.414, "b": 10.937, "c": 13.447}, "sites": [["Cs", "8i", 0, 0, 0.3444], ["Pt", "4a", 0, 0, 0], ["Pt", "8e", 0.25, 0.25, 0], ["S", "16m", 0, 0.168, 0.1098]], "relaxed_in": "r²SCAN+rVV10", "starting_structure": "a measured one from the Crystallography Open Database"}, "ground_state": {"method": "r²SCAN+rVV10", "program": "dft", "energy_above_hull_meV_per_atom": 0, "magnetic_order": "none"}, "notes_on_the_results": {"notes": ["Without the coupling, neither edge is a threefold level that lies clear of the other bands, so no split-off energy is given.", "The remaining notes are on the crystal's structure and ground state.", "Learned potentials relaxed some other structures of this formula and put them higher, and DFT didn't calculate them, so one may still be lower."]}, "run_times": {"this_property": ["r²SCAN single point, 2 runs (9 atoms): 10 s (45 k-points) and 19 s (192 k-points) on 4 vCPUs.", "r²SCAN single point with band energies, 3 runs (9 atoms, 45 k-points): from 10 s (bands at 50 k-points) to 24 s (bands at 73 k-points) on 4 vCPUs, summing to 46 s.", "r²SCAN+SOC single point with band energies (9 atoms, 45 k-points, with a search for the band edges over many further k-points): 13 s on 16 vCPUs (AMD EPYC).", "Together these used 8.5 vCPU-minutes."]}}